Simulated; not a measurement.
{"formula": "Cd3SiO5", "space_group": "P4/nmm", "property": "phonon spectrum", "method": {"name": "harmonic phonons by finite displacements in r²SCAN", "program": "The DFT code for the forces and phonopy 4.13 for the interpolation, with our own scripts for the force constants and sums", "known_error": "In our tests of r²SCAN on insulators without moments, the highest optical frequency at Γ, without any longitudinal shift, was typically 1.3% from the measured one (91 crystals) and the entropy at 298 K 1.2% (62), with nine in ten within about 6 and 4%, but one soft polar mode was 30% too low."}, "notes": ["The force constants are from frozen waves at 6 distinct wavevectors, on a superlattice that is at least 9 Å across.", "The LO–TO splitting is from Born charges and ε∞ found by perturbation theory with r²SCAN.", "The optical frequencies at Γ are without the shift of the longitudinal modes.", "On a superlattice under 10 Å across the displacements may be off by 5% or more, since it has few of the long waves on which they rest.", "The sums over the modes are given whether or not the crystal survives to each temperature, and leave out anharmonicity and thermal expansion.", "An instability between the calculated wavevectors could be missed, as could a weak one to a uniform strain.", "The Debye temperature is that of a Debye spectrum with the same mean frequency, and can lie far from the usual one, which rests on the sound waves.", "The dispersion's lines are in the reciprocal axes of the conventional cell, and run from Γ up to the wave that doubles the primitive cell. A point with * is interpolated, which is least sure for the lowest branches, and can make a real mode imaginary. At ζ = 0 the longitudinal modes have their shift for that direction. On a superlattice under 10 Å across, a low mode with * can be off by half or more, as one was in our test of HfVGe.", "The remaining notes are on the crystal's structure and ground state.", "The gap of an oxide of Zn, Cd, In or tetravalent Sn in r²SCAN is often half the real one."], "structure": {"origin_choice": 2, "cell": {"a": 6.827, "c": 4.997}, "sites": [["Cd", "2c", 0.25, 0.25, 0.4647], ["Cd", "4d", 0, 0, 0], ["Si", "2b", 0.75, 0.25, 0.5], ["O", "2c", 0.25, 0.25, 0.8938], ["O", "8i", 0.25, 0.5607, 0.3008]], "relaxed_in": "r²SCAN", "starting_structure": "a calculated one from the Materials Project"}, "values": {"has_imaginary_modes": false, "highest_frequency_cm-1": 1013, "optical_frequencies_at_gamma_cm-1": [44, 68, 68, 83, 93, 93, 94, 94, 112, 127, 142, 152, 152, 154, 155, 155, 156, 169, 184, 215, 215, 261, 262, 262, 296, 296, 312, 312, 312, 327, 327, 364, 435, 435, 438, 464, 486, 486, 488, 500, 500, 511, 530, 850, 863, 895, 895, 898, 898, 898, 952], "highest_longitudinal_frequency_at_gamma_cm-1": 1013, "frequencies_at_zone_boundary_cm-1": {"Z": [44, 45, 54, 54, 61, 61, 77, 89, 89, 109, 109, 119, 122, 128, 141, 141, 153, 188, 199, 199, 219, 219, 229, 242, 242, 250, 267, 267, 281, 302, 302, 308, 308, 332, 340, 405, 421, 438, 471, 489, 489, 503, 503, 512, 530, 565, 847, 866, 895, 895, 897, 897, 913, 1004], "X": [45, 45, 67, 67, 67, 67, 85, 85, 113, 113, 121, 121, 130, 130, 137, 137, 152, 152, 189, 189, 213, 213, 230, 230, 244, 244, 278, 278, 297, 297, 316, 316, 319, 319, 404, 404, 443, 443, 468, 468, 497, 497, 512, 512, 523, 523, 857, 857, 897, 897, 900, 900, 952, 952], "R": [51, 51, 66, 66, 77, 77, 91, 91, 100, 100, 107, 107, 129, 129, 134, 134, 169, 169, 192, 192, 200, 200, 233, 233, 249, 249, 271, 271, 299, 299, 304, 304, 309, 309, 388, 388, 426, 426, 476, 476, 497, 497, 506, 506, 549, 549, 855, 855, 894, 894, 896, 896, 959, 959], "A": [55, 55, 63, 63, 71, 71, 103, 103, 104, 104, 119, 119, 127, 127, 143, 143, 152, 152, 171, 171, 181, 181, 225, 225, 232, 232, 272, 272, 293, 293, 326, 326, 328, 328, 386, 386, 431, 431, 473, 473, 480, 480, 521, 521, 545, 545, 856, 856, 872, 872, 936, 936, 939, 939], "M": [61, 61, 81, 81, 84, 84, 88, 88, 113, 113, 114, 114, 141, 141, 142, 142, 157, 157, 192, 192, 207, 207, 245, 245, 253, 253, 261, 261, 264, 264, 288, 288, 339, 339, 426, 426, 455, 455, 458, 458, 473, 473, 521, 521, 529, 529, 858, 858, 872, 872, 920, 920, 960, 960]}, "dispersion_cm-1": {"(ζ, 0, 0)": {"ζ = 0": [0, 0, 0, 44, 68, 83, 84, 93, 93, 94, 97, 112, 127, 142, 153, 154, 155, 155, 155, 156, 169, 184, 215, 260, 261, 262, 296, 296, 307, 312, 313, 327, 327, 333, 364, 435, 435, 438, 464, 486, 488, 500, 500, 511, 515, 530, 850, 863, 895, 898, 898, 898, 952, 952], "ζ = 1/4*": [26, 35, 46, 66, 67, 76, 84, 87, 90, 105, 109, 119, 128, 134, 139, 150, 150, 160, 168, 181, 183, 199, 215, 249, 249, 267, 288, 291, 294, 307, 313, 322, 324, 324, 380, 425, 440, 442, 460, 481, 491, 499, 505, 513, 517, 529, 852, 861, 896, 898, 899, 899, 952, 953], "ζ = 1/2": [45, 45, 67, 67, 67, 67, 85, 85, 113, 113, 121, 121, 130, 130, 137, 137, 152, 152, 189, 189, 213, 213, 230, 230, 244, 244, 278, 278, 297, 297, 316, 316, 319, 319, 404, 404, 443, 443, 468, 468, 497, 497, 512, 512, 523, 523, 857, 857, 897, 897, 900, 900, 952, 952]}, "(ζ, ζ, 0)": {"ζ = 0": [0, 0, 0, 44, 68, 83, 84, 93, 93, 94, 97, 112, 127, 142, 153, 154, 155, 155, 155, 156, 169, 184, 215, 260, 261, 262, 296, 296, 307, 312, 313, 327, 327, 333, 364, 435, 435, 438, 464, 486, 488, 500, 500, 511, 515, 530, 850, 863, 895, 898, 898, 898, 952, 952], "ζ = 1/4*": [47, 47, 50, 75, 78, 81, 88, 91, 95, 106, 106, 128, 129, 129, 129, 150, 153, 158, 182, 186, 191, 199, 242, 242, 247, 258, 263, 281, 290, 301, 306, 307, 330, 330, 394, 432, 442, 447, 457, 476, 479, 491, 514, 516, 522, 528, 854, 860, 879, 886, 911, 914, 953, 956], "ζ = 1/2": [61, 61, 81, 81, 84, 84, 88, 88, 113, 113, 114, 114, 141, 141, 142, 142, 157, 157, 192, 192, 207, 207, 245, 245, 253, 253, 261, 261, 264, 264, 288, 288, 339, 339, 426, 426, 455, 455, 458, 458, 473, 473, 521, 521, 529, 529, 858, 858, 872, 872, 920, 920, 960, 960]}, "(0, 0, ζ)": {"ζ = 0": [0, 0, 0, 44, 68, 68, 83, 93, 93, 94, 94, 112, 127, 145, 153, 153, 154, 155, 155, 162, 169, 184, 215, 215, 262, 262, 296, 296, 312, 313, 313, 322, 327, 327, 364, 435, 435, 438, 482, 486, 486, 488, 500, 500, 511, 568, 850, 863, 895, 895, 898, 898, 898, 1013], "ζ = 1/4*": [44, 44, 45, 59, 64, 64, 81, 92, 92, 101, 101, 105, 120, 134, 134, 141, 147, 174, 189, 189, 194, 221, 221, 222, 244, 244, 289, 289, 302, 302, 304, 320, 320, 321, 354, 419, 429, 439, 473, 486, 486, 503, 503, 504, 522, 566, 848, 864, 895, 895, 897, 897, 906, 1008], "ζ = 1/2": [44, 45, 54, 54, 61, 61, 77, 89, 89, 109, 109, 119, 122, 128, 141, 141, 153, 188, 199, 199, 219, 219, 229, 242, 242, 250, 267, 267, 281, 302, 302, 308, 308, 332, 340, 405, 421, 438, 471, 489, 489, 503, 503, 512, 530, 565, 847, 866, 895, 895, 897, 897, 913, 1004]}}, "density_of_states": {"bin_width_cm-1": 100, "percent_of_modes": [16, 22, 18, 9, 13, 8, 0, 0, 8, 7, 0]}, "mean_frequency_cm-1": 349, "mean_frequency_by_element_cm-1": {"Cd": 122, "Si": 581, "O": 440}, "debye_temperature_of_the_mean_frequency_K": 670, "widest_gap_cm-1": 279, "branch_groups": [{"branches": 46, "range_cm-1": [0, 568], "kinetic_energy_percent": {"O": 53, "Cd": 39}}, {"branches": 2, "range_cm-1": [847, 866], "kinetic_energy_percent": {"O": 99}}, {"branches": 6, "range_cm-1": [872, 1013], "kinetic_energy_percent": {"O": 59, "Si": 41}}], "zero_point_energy_meV_per_atom": 65.0, "vibrational_free_energy_meV_per_atom": {"50 K": 65, "100 K": 62, "200 K": 49, "298 K": 29, "600 K": -70, "1000 K": -256}, "vibrational_entropy_J_per_K_mol_atoms": {"50 K": 2.5, "100 K": 7.5, "200 K": 16.5, "298 K": 23.6, "600 K": 38.4, "1000 K": 50.5}, "isochoric_heat_capacity_J_per_K_mol_atoms": {"50 K": 4.7, "100 K": 9.9, "200 K": 16.0, "298 K": 19.2, "600 K": 22.9, "1000 K": 24.1}, "isochoric_specific_heat_at_298_K_J_per_g_K": 0.388, "mean_on_site_force_constant_N_per_m": {"Cd": 132, "Si": 712, "O": 239}, "rms_displacement_along_one_axis_at_298_K_Å": {"Cd": 0.095, "Si": 0.068, "O": 0.092}, "rms_displacement_along_one_axis_at_0_K_Å": {"Cd": 0.04, "Si": 0.041, "O": 0.058}, "rms_displacement_by_axis_at_298_K_Å": {"Cd": {"c": 0.094, "perpendicular to c": 0.095}, "Si": {"c": 0.07, "perpendicular to c": 0.066}, "O": {"c": 0.09, "perpendicular to c": 0.094}}}, "ground_state": {"method": "r²SCAN", "program": "dft", "energy_above_hull_meV_per_atom": 1, "magnetic_order": "none"}, "notes_on_the_results": {"notes": ["The zone's boundary is listed only where a wave doubles the cell. The softest mode there has 84% of its kinetic energy on Cd and 16% on O, and moves the atoms mostly perpendicular to c. Cd moves furthest."]}, "run_times": {"this_property": ["r²SCAN single point (18 atoms, 128 k-points): 19 s on 4 vCPUs (AMD EPYC).", "r²SCAN single point, 45 runs: from 11 s (18 atoms, 128 k-points) to 45 s (36 atoms, 64 k-points) on 16 vCPUs (AMD EPYC), summing to 21 min.", "r²SCAN DFPT permittivity and Born charges with their ground state (18 atoms, 72 k-points, further k-points of its own for the field's response): 41 s on 16 vCPUs (AMD EPYC).", "phonopy, phonon spectrum and thermal properties from given force constants (18 atoms): 3 s on 4 vCPUs (AMD EPYC).", "phonopy, phonon density of states from given force constants (18 atoms): 2 s on 4 vCPUs (AMD EPYC).", "phonopy, phonon dispersion from given force constants (18 atoms): 2 s on 4 vCPUs (AMD EPYC).", "Together these used 5.7 vCPU-hours."]}}